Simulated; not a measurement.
{"formula": "FeGe2", "space_group": "Fm-3m", "property": "magnetocrystalline anisotropy and orbital moments", "method": {"name": "r²SCAN with spin–orbit coupling, in the projected form, by second variation, summed by tetrahedra", "program": "dft", "known_error": "On 20 ferromagnetic metals in our tests, given their measured structures and orders, it had the measured easy direction for 16 and the anisotropy constant within a factor of two for 10, but another order can reverse its sign. r²SCAN has no unique form for spins that can tilt. On 60 random magnets with small cells, in the DFT code but with smearing, older PAW data and coarser k-meshes, the spin–orbit part in its multicollinear form, which we trust less, differed from the projected form's by a median of 21%, and had the other sign for 6. In the projected form, second variation came within 10% of self-consistent runs for 56 of the 58 of those that had both."}, "notes": ["The anisotropy is for 0 K, and includes the dipolar energy. We haven't tested the orbital moments against measurements.", "The remaining notes are on the crystal's structure and ground state.", "r²SCAN puts the magnetic metals Cr, Fe and Co too low in energy beside many of their compounds, so one that has been made can seem unstable, most of all where that element is among its competing phases.", "r²SCAN can give a metal moments that are too large, or that the real one lacks, and can choose the wrong order."], "caution": "The crystal's structure or ground state is in some doubt; see the notes after the results.", "structure": {"cell": {"a": 5.78}, "sites": [["Fe", "4a", 0, 0, 0], ["Ge", "8c", 0.25, 0.25, 0.25]], "relaxed_in": "r²SCAN", "starting_structure": "a guess, made by putting other elements into a known structure and scaling its cell"}, "values": {"anisotropy_constant_MJ_per_m3": 0.49, "anisotropy_energy_meV_per_magnetic_atom": 0.15, "easy_axis": "c", "direction_is_clear_of_the_k_point_error": true, "orbital_moments_μB": {"spins along c": {"Fe": 0.065}, "spins along a": {"Fe": 0.061}}}, "ground_state": {"method": "r²SCAN", "program": "dft", "energy_above_hull_meV_per_atom": 244, "magnetic_order": "antiferromagnetic"}, "notes_on_the_results": {"notes": ["In the calculated order, spins are opposed in 2/3 of the Fe–Fe pairs at 4.09 Å and in none at 5.78 Å. The real crystal's pattern can be another.", "Spin–orbit coupling is added to the collinear state by second variation. In r²SCAN the spin moments within atomic spheres are Fe ±2.27 μB.", "The easy axis is c. Spins at right angles to it, along a, cost 0.148 meV per magnetic atom more, so K = 0.49 MJ/m³, to within about 0.02 from the k-points and how they are summed. The order has less symmetry than the crystal, and this is for the domain whose spins are reversed by the shortest step along [011] and kept by that along [110].", "In meV per magnetic atom, the energy along a less that along c is made of +0.169 from spin–orbit coupling in second variation with smearing, −0.004 from removing the smearing and −0.018 from the dipolar fields between the atoms (without a sample's shape). Half the change in each element's spin–orbit energy is Fe +0.043, Ge +0.120. That splits what two elements cause together equally between them, and would add up to the first part if second order were exact.", "Orbital moments are means over a site's atoms, projected on orthogonalised (Löwdin) atomic orbitals, in second variation, and positive where parallel to the atom's spin.", "The dipolar part is summed over the spin density of the run without spin–orbit coupling. It leaves out each atom's field on itself, taking an atom to be all the points that lie nearest to it. With touching spheres as the atoms, it would be −0.019 meV per magnetic atom, in place of −0.018.", "In its projected form, r²SCAN sees the spin density only along the direction that is being tested, so a tilt of the spins away from that direction has no exchange field.", "The finest k-mesh has 4,536 points. The directions' energies are summed on it by tetrahedra, which have no smearing but converge more slowly with the k-mesh. The density, the spin and orbital moments and the elements' shares have a Gaussian smearing of 0.1 eV. The PAW data and the cutoff, of 561 eV, are the defaults of the DFT code.", "The remaining notes are on the crystal's structure and ground state.", "Another structure of this formula, one from the Materials Project in space group I4/mcm, lies 115 meV per atom below the crystal.", "In its magnetic order, a distortion strains the crystal by up to 0.8%, which is averaged out in the structure that is given."]}, "run_times": {"this_property": ["r²SCAN single point (6 atoms, 567 k-points, spin-polarised): 10 s on 4 vCPUs (Intel Xeon).", "NumPy and SciPy, dipolar sum over the spin density: 2 s on 4 vCPUs (Intel Xeon).", "r²SCAN single point with force-theorem magnetic anisotropy, continued from the converged state (6 atoms, 567 k-points, 4,536-point k-mesh for the non-self-consistent bands, spin-polarised): 1.8 min on 4 vCPUs (Intel Xeon).", "Together these used 7.9 vCPU-minutes."]}}